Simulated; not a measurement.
{"formula": "ScMnP", "space_group": "P-62m", "property": "orbital make-up of the electronic states", "method": {"name": "r²SCAN, with Löwdin's projections of the states", "program": "our DFT code", "known_error": "In our tests on 61 crystals, our DFT code and VASP agreed within 0.05 eV on a centre and 1 point on a share nine times in ten, but another choice of orbitals often changes a share by 10 to 60% of itself, and typically moves a centre by 0.1 eV, or by 0.3 for an early metal's d and 0.7 for a metal's p."}, "notes": ["Our DFT code projects the states on free atoms' orbitals, made orthogonal by Löwdin's method, and our own script averages over energy, so counts and shares are approximate.", "A shell's centre is the mean energy of the middle 80% of its filled states, over all its element's atoms, and its marks are the means around their 10% and 90% points. Its count includes its share of the bonds, so a formally empty shell has one too.", "Energies are from the Fermi level, and states are counted down to −12 eV, or −17 for Sc 3d and P 3p. A shell may have gaps between its marks, so its centre is a mean and needn't be a level. Weight in a distant band can pull a mark far out, and the centre too.", "Densities of states are of both spins, and are converged to about 5%, except beside narrow peaks and in dips. Those at the Fermi level are averaged over about 0.1 eV, so beside a steep edge they take in its tail.", "The rest of the states lies in shells that aren't named, such as most elements' outer s, or in no orbital, as between the atoms. Most metals' empty p shells aren't projected on, so their neighbours' counts and shares take in part of that weight.", "The d shell of Sc is wide enough to take in part of the neighbours' states, so its weight in the filled states and at the Fermi level can be too high.", "The remaining notes are on the crystal's structure and ground state.", "r²SCAN can give a metal moments that are too large, or that the real one lacks, and can choose the wrong order.", "r²SCAN's large moments on Mn made several metals' volumes over 5% too large in our tests."], "values": {"filled_shells": {"Sc 3d": {"electrons_per_atom": 2.1, "centre_eV": -2.29, "lower_mark_eV": -7.0, "upper_mark_eV": -0.4}, "Mn 3d": {"electrons_per_atom": 5.8, "centre_eV": -2.45, "lower_mark_eV": -4.6, "upper_mark_eV": -0.6}, "P 3p": {"electrons_per_atom": 4.1, "centre_eV": -4.18, "lower_mark_eV": -5.9, "upper_mark_eV": -1.8}}, "states_at_the_fermi_level_per_eV_per_atom": 0.32, "mean_states_per_eV_per_atom_in_ranges_from_the_fermi_level": {"−1.5 to 0 eV": 0.7, "−0.3 to 0 eV": 0.53, "0 to 0.3 eV": 0.21, "0 to 1.5 eV": 0.56}, "shares_at_the_fermi_level_percent": {"Mn 3d": 45, "Sc 3d": 41, "P 3p": 7, "the rest": 8}, "states_at_the_fermi_level_per_eV_per_atom_of_its_element": {"Sc 3d": 0.39, "Mn 3d": 0.43, "P 3p": 0.065}}, "structure": {"cell": {"a": 6.574, "c": 3.694}, "sites": [["Sc", "3f", 0.4067, 0, 0], ["Mn", "3g", 0.7558, 0, 0.5], ["P", "1a", 0, 0, 0], ["P", "2d", "1/3", "2/3", 0.5]], "relaxed_in": "r²SCAN", "starting_structure": "a calculated one from the Alexandria database"}, "ground_state": {"method": "r²SCAN", "program": "our DFT code", "energy_above_hull_meV_per_atom": 24, "magnetic_order": "ferromagnetic"}, "notes_on_the_results": {"notes": ["Within 1.5 eV of the Fermi level the density of states, per eV and atom and averaged over about 0.1 eV, is highest (1.12) at −1.05 eV. It stays above half of that from −1.28 to −0.18 eV. Within 1.5 eV of the Fermi level it is lowest (0.18) at +0.25 eV."]}, "run_times": {"this_property": ["Our DFT code, r²SCAN single point with density of states (9 atoms, 360 k-points, 2,592-point k-mesh for the density of states, spin-polarised): 42 s on 16 vCPUs (AMD EPYC)."]}}